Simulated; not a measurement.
{"formula": "Ba3InS4Cl", "space_group": "I4/mcm", "property": "the gap in a hybrid whose share of exact exchange follows the crystal's screening", "method": {"name": "a dielectric-dependent hybrid, starting from the crystal as relaxed in r²SCAN+rVV10", "program": "dft", "run_in": "DD-r²SCANH with spin–orbit coupling", "in_general": "DD-r²SCANH is r²SCAN with a share 1/ε∞ of exact exchange at every range. Elements beyond Ni bring spin–orbit coupling, except beside some lanthanides. Zero-point motion, narrowing wide gaps by up to 1 eV, is omitted. Allowing for both, over 39 solids (Riemelmoser et al., 2026, Nat. Commun. 17, 8323) its mean error was 0.1 eV for gaps under 4.5 eV and 0.4 above. HSE06 rivals it only below 2 eV. The DFT code gives the permittivity and the levels, and our own scripts find the band edges among them.", "caveats": ["This hybrid has no fitted number, but its authors chose r²SCAN as its base by agreement with measured band gaps, and this crystal may have been among those compared."]}, "structure": {"cell": {"a": 8.335, "c": 14.435}, "sites": [["Ba", "4a", 0, 0, 0.25], ["Ba", "8h", 0.1533, 0.6533, 0], ["In", "4b", 0, 0.5, 0.25], ["S", "16l", 0.1597, 0.6597, 0.3574], ["Cl", "4c", 0, 0, 0]], "relaxed_in": "r²SCAN+rVV10", "starting_structure": "a measured one from the Crystallography Open Database"}, "values": {"band_gap_by_DD-r²SCANH_in_eV": 4.59, "excess_of_the_least_direct_gap_over_the_band_gap_by_DD-r²SCANH_in_eV": 0.15, "electronic_permittivity_by_r²SCAN": 4.71}, "notes_on_the_results": {"notes": ["The DFT code calculated the crystal as relaxed in r²SCAN+rVV10, with no atom moved, in the dielectric-dependent hybrid DD-r²SCANH, which here is r²SCAN with 21.2% exact exchange at every range.", "That share is the inverse of the electronic permittivity, which by perturbation theory in r²SCAN is 4.71, the mean of the principal values 4.61, 4.61 and 4.90.", "Band gap in DD-r²SCANH, with spin–orbit coupling: 4.59 eV, indirect, from Γ to the zone-boundary point k = (0, 0, 1). The least direct gap is 4.73 eV, at the zone-boundary point k = (0, 0, 1). Without the coupling the band gap is 4.61 eV. The change that the coupling makes was found on a coarser k-mesh. Here k is in the reciprocal axes of the conventional cell."]}, "run_times": {"this_calculation": ["r²SCAN DFPT permittivity and Born charges with their ground state (18 atoms, 16 k-points, further k-points of its own for the field's response): 18 s on 16 vCPUs (Intel Xeon).", "r²SCAN-based global hybrid single point with band energies, 2 runs (18 atoms): 2.1 min (2×2×2 k-mesh, bands at 3 k-points) and 2.4 min (16 k-points, bands at 4 k-points) on 16 vCPUs (Intel Xeon).", "r²SCAN+SOC single point with band energies (18 atoms, 16 k-points, with a search for the band edges over many further k-points): 55 s on 16 vCPUs (Intel Xeon).", "r²SCAN-based global hybrid+SOC single point (18 atoms, 2×2×2 k-mesh): 6.4 min on 16 vCPUs (Intel Xeon).", "Together these used 3.2 vCPU-hours."]}}